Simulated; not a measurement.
{"formula": "Ca5RhAu4", "space_group": "P4/mmm", "property": "plasma frequency and Fermi velocity", "method": {"name": "r²SCAN", "program": "The DFT code and BoltzTraP2 26.3.1", "known_error": "In our tests on 28 metals, its plasma frequencies missed the measured ones by 13% in the median and were mostly too high, most of all in the magnets Fe and FeSn, at 1.7 and 2.6 times the measured."}, "notes": ["BoltzTraP2 interpolated the bands from 11115 irreducible k-points. The sums over the Fermi surface are at 300 K, without spin–orbit coupling. The plasma frequency is Drude's, unscreened. All electrons are taken to have one mean free path λ, which isn't calculated. Correlations that make electrons heavier are left out."], "structure": {"cell": {"a": 3.557, "c": 17.897}, "sites": [["Ca", "1a", 0, 0, 0], ["Ca", "2g", 0, 0, 0.2041], ["Ca", "2g", 0, 0, 0.4093], ["Rh", "1d", 0.5, 0.5, 0.5], ["Au", "2h", 0.5, 0.5, 0.1022], ["Au", "2h", 0.5, 0.5, 0.307]], "relaxed_in": "r²SCAN", "starting_structure": "a calculated one from the Alexandria database"}, "values": {"plasma_frequency_eV": 5.42, "rms_fermi_velocity_1e5_m_per_s": 6.74, "resistivity_times_mean_free_path_1e-16_ohm_m2": 12.8, "lowest_plasma_frequency_eV": 5.22, "highest_plasma_frequency_eV": 5.79, "resistivity_times_mean_free_path_along_best_axis_1e-16_ohm_m2": 11.9, "resistivity_times_mean_free_path_along_worst_axis_1e-16_ohm_m2": 13.3}, "ground_state": {"method": "r²SCAN", "program": "dft", "energy_above_hull_meV_per_atom": 48, "magnetic_order": "none"}, "notes_on_the_results": {"notes": ["The plasma frequency is 5.22 eV in the ab plane and 5.79 along c, with a root mean square of 5.42. On their own k-mesh, these sums have 0.56 states per eV and atom at the Fermi level.", "The resistivity times λ is 13.3 × 10⁻¹⁶ Ω m² in the ab plane and 11.9 along c, with a harmonic mean of 12.8."]}, "run_times": {"this_property": ["r²SCAN single point with band energies (10 atoms, 256 k-points, bands at 45 k-points): 25 s on 4 vCPUs (AMD EPYC).", "r²SCAN single point with band energies, 26 runs (10 atoms, 256 k-points): from 13 s (bands at 108 k-points) to 31 s (bands at 1,010 k-points) on 16 vCPUs, summing to 10 min.", "BoltzTraP2, band interpolation and Boltzmann transport, 5 runs (10 atoms): from 16 s (10 bands, 45 irreducible k-points) to 47 s (11 bands, 1,512 irreducible k-points) on 4 vCPUs (AMD EPYC), summing to 2.4 min.", "BoltzTraP2, band interpolation and Boltzmann transport, 2 runs (10 atoms, 11 bands): 1.8 min (4,023 irreducible k-points) and 10 min (11,115 irreducible k-points) on 32 vCPUs.", "Together these used 9.3 vCPU-hours."]}}